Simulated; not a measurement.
{"formula": "Sr4Hf3SnO12", "space_group": "P-1", "property": "point defect", "of": {"defect": "Sn on Hf's site", "site": ["Hf", "1a", 0, 0, 0]}, "method": {"name": "HSE06 supercell at one k-point, with the atoms held where r²SCAN left them after a search in PBEsol, and corrected for its size", "program": "VASP 6.6.1, with our DFT code for the band gap and the permittivities, and pydefect 0.10.1 for the correction"}, "notes": ["An electron that might trap itself beside it wasn't sought.", "The remaining notes are on the crystal's structure and ground state.", "The gap in r²SCAN is typically 20 to 30% too narrow, by our tests."], "caution": "Some of these results are doubtful; see the notes after them.", "structure": {"cell": {"a": 5.757, "b": 5.779, "c": 8.146, "alpha": 90.03, "beta": 90.02, "gamma": 90.03}, "sites": [["Sr", "2i", 0.0061, 0.5249, 0.2511], ["Sr", "2i", 0.4955, 0.0256, 0.2514], ["Hf", "1a", 0, 0, 0], ["Hf", "1b", 0, 0, 0.5], ["Hf", "1e", 0.5, 0.5, 0], ["Sn", "1h", 0.5, 0.5, 0.5], ["O", "2i", 0.0668, 0.0145, 0.7498], ["O", "2i", 0.215, 0.285, 0.035], ["O", "2i", 0.2227, 0.2787, 0.4638], ["O", "2i", 0.2792, 0.7775, 0.4647], ["O", "2i", 0.2851, 0.7848, 0.0346], ["O", "2i", 0.4323, 0.5134, 0.749]], "relaxed_in": "r²SCAN", "starting_structure": "a guess, made by putting other elements into another crystal's structure, and relaxing or resizing it with learned potentials"}, "values": {"stable_charges": null, "transition_levels": null}, "ground_state": {"method": "r²SCAN", "program": "our DFT code", "energy_above_hull_meV_per_atom": 0, "magnetic_order": "none"}, "notes_on_the_results": {"notes": ["Charges from +2 to −2 were calculated, in a supercell of 80 atoms whose images lie 11.5 Å apart. There, at one mean-value k-point, away from Γ, VASP relaxed 19 defect structures with PBEsol, and then, with r²SCAN, the best at each charge that the defect held. A relaxation stops, often at its first step in the second functional, once it is predicted to gain under 4 meV more in the first or 8 meV in the second, and that gain is counted. One that runs out of steps may have up to 50 meV left. The size correction (after Kumagai and Oba) uses a static permittivity of 23 to 28 by axis. Of three sites it is on the one that is lowest at a charge of 0, by 0.07 and 0.13 eV in PBEsol. Its other charges were started only there, and on another site its levels may differ.", "VASP then ran HSE06 on five of the defect's structures and on the perfect cell, with the atoms held. Those are the states that were stable in r²SCAN or might become so, and the hybrid hasn't tested any other charge. The valence-band top is the perfect cell's highest level, moved by r²SCAN's step from its k-point to the true top, and the gap of 5.9 eV is HSE06's by our DFT code. These values leave out spin–orbit coupling, which hardly changes the ground state's gap.", "Its levels in HSE06 aren't settled, since the study in r²SCAN, with self-interaction taken out, traps a hole on it, and the hybrid binds it less than that study does, and by under 0.6 eV if at all, on a structure from that study.", "Counting from the valence-band top, the study from r²SCAN's energies, in the same gap, has (+1/0) at 0.52 eV; (0/−2) at 5.27 eV. That study's energy at a charge of +1 isn't plain r²SCAN's, whose self-interaction tends to spread a carrier. The trapped hole's energy is taken from its orbital, as calculated in the same structure without that carrier. Not all of that study's levels are settled.", "These further numbers aren't settled. By HSE06's own states, at +2, +1, 0, −1 and −2, the metastable (+1/0) lies 0.15 eV above the valence-band top, (+2/0) lies 0.29 eV above the valence-band top and (0/−2) lies 0.72 eV below the conduction-band bottom."], "on_the_method": {"known_error": "This sort of defect wasn't checked systematically, but donors' levels deeper than 0.1 eV were 0.3 eV from measured ones on average, and anion vacancies' 0.5 eV."}}, "run_times": {"this_property": ["Our DFT code, r²SCAN single point (20 atoms, 36 k-points): 15 s on 4 vCPUs (Intel Xeon).", "Our DFT code, HSE06 single point with band energies (20 atoms, 24 k-points, bands at 2 k-points): 1.9 min on 16 vCPUs (AMD EPYC).", "Our DFT code, r²SCAN single point with band energies (20 atoms, 64 k-points, bands at 4 k-points): 11 s on 16 vCPUs (AMD EPYC).", "Our DFT code, r²SCAN DFPT Γ-point phonons, permittivity and Born charges with their ground state (20 atoms, 36 k-points, further k-points of its own for the field's response): 65 s on 16 vCPUs (AMD EPYC).", "pydefect, finite-size charge corrections, 24 runs: 1 to 5 s each on 4 vCPUs (AMD EPYC), summing to 63 s.", "Its runs, timed or not, include those on the perfect crystal, and the semilocal search for the defect's structures."]}}